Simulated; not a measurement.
{"formula": "IrAs2", "space_group": "P2_1/c", "property": "relaxed structure and ground state", "method": {"name": "optB88-vdW", "program": "VASP 6.6.1", "in_general": "The crystal is relaxed with density functional theory in VASP, a plane-wave PAW code, using optB88-vdW, a nonlocal van der Waals functional, with spin. DFT starts from a learned potential's guess (PET-MAD or PET-OMat) where that lies near the starting structure, and from the starting structure too where the guess goes far. A few collinear magnetic orders are tried wherever a moment survives, and the relaxation keeps the starting symmetry unless such an order lowers it. All this is at 0 K, for perfectly ordered crystals, without zero-point energy, spin–orbit coupling or a Hubbard U. VASP gives the energies, forces and stresses, and our own optimiser moves the atoms and the cell, with the stress corrected for the finite cutoff."}, "values": {"volume_Å3_per_atom": 18.15, "density_g_per_cm3": 10.43, "formation_energy_eV_per_atom": -0.45, "band_gap_eV": 0.76, "least_direct_gap_eV": 0.84, "magnetic_order": "none"}, "structure": {"cell": {"a": 6.15, "b": 6.154, "c": 6.25, "beta": 112.98}, "sites": [["Ir", "4e", 0.2278, 0.0004, 0.2088], ["As", "4e", 0.1615, 0.1292, 0.8163], ["As", "4e", 0.3461, 0.6268, 0.1262]], "relaxed_in": "optB88-vdW", "starting_structure": "a measured one from the Crystallography Open Database", "before_relaxation": {"space_group": "P2_1/c", "cell": {"a": 6.055, "b": 6.072, "c": 6.159, "beta": 113.2}, "sites": [["Ir", "4e", 0.218, 0, 0.207], ["As", "4e", 0.162, 0.134, 0.818], ["As", "4e", 0.349, 0.625, 0.13]]}}, "measured": ["Measured at an unlisted temperature: a = 6.055 Å, b = 6.072 Å, c = 6.159 Å and β = 113.20° (Acta Chemica Scandinavica, 1971; COD 9009907). The relaxed volume is 4.6% larger. In the measured cell, the relaxed fractional coordinates put every atom within 0.06 Å of its measured place. One Ir atom's nearest Ir in the measured crystal lies at 2.86 Å, and in the relaxed one those two lie 2.99 Å apart. Either the calculation or the measurement may be at fault, since published coordinates are often much less sure than the cell."], "notes_on_the_results": {"notes": ["Relaxed IrAs₂: space group P2_1/c, 12 atoms in the primitive cell, 18.15 Å³ per atom, 10.43 g/cm³", "Neighbours: Ir has 6 As at 2.46 to 2.54 Å and 1 Ir at 2.99 Å [IrAs₆ octahedron, angles 81 to 105°]. As1 has 3 Ir (2 at 2.46 and 1 at 2.47 Å) and 1 As at 2.50 Å. As2 has 1 As at 2.50 Å and 3 Ir (1 at 2.52, 1 at 2.53 and 1 at 2.54 Å).", "Formation energy: −0.450 eV per atom, from fcc Ir (space group Fm-3m) and grey As (space group R-3m).", "Magnetism: no moments survive from a start with parallel spins.", "Band gap (optB88-vdW): 0.76 eV, indirect, from the zone-boundary point k = (0.5, 0, 0) to Γ. The least direct gap is 0.84 eV, at a point near k = (0.42, 0.48, −0.55). Here k is in the reciprocal axes of the conventional cell."]}, "run_times": {"this_calculation": ["VASP, optB88-vdW single point, 3 runs (12 atoms): from 69 s (3×3×3 k-mesh, spin-polarised, light settings) to 2.6 min (96 k-points) on 16 vCPUs, summing to 5.9 min.", "The learned potential PET-OMat, finite-difference Hessian to precondition DFT's relaxation (12 atoms): 12 s on 4 vCPUs (AMD EPYC).", "VASP, optB88-vdW relaxation (12 atoms, 48 k-points, 3 steps): 3.4 min on 16 vCPUs (AMD EPYC).", "VASP, optB88-vdW single point with band energies (12 atoms, 96 k-points, bands at 369 k-points): 11 min on 16 vCPUs (AMD EPYC).", "Together these used 5.5 vCPU-hours."]}}